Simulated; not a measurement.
{"formula": "SrAlSbO5", "space_group": "C2/c", "property": "orbital make-up of the electronic states", "method": {"name": "r²SCAN, with Löwdin's projections of the states", "program": "our DFT code", "known_error": "In our tests on 61 crystals, our DFT code and VASP agreed within 0.05 eV on a centre and 1 point on a share nine times in ten, but another choice of orbitals often changes a share by 10 to 60% of itself, and typically moves a centre by 0.1 eV, or by 0.3 for an early metal's d and 0.7 for a metal's p."}, "notes": ["Our DFT code projects the states on free atoms' orbitals, made orthogonal by Löwdin's method, and our own script averages over energy, so counts and shares are approximate.", "A shell's centre is the mean energy of the middle 80% of its filled states, over all its element's atoms, and its marks are the means around their 10% and 90% points. Its count includes its share of the bonds, so a formally empty shell has one too.", "What a shell has below the lowest energy that is counted, as in the 2s bands of N, O and F, is left out, so its count can be short.", "Energies are from the valence-band top, and states are counted down to −12 eV, or −17 for Sb 5s. A shell may have gaps between its marks, so its centre is a mean and needn't be a level. Weight in a distant band can pull a mark far out, and the centre too.", "The shares of the highest filled and the lowest empty state are means over any states that are degenerate with them. Those within 0.3 eV can differ, since a flatter band nearby can outweigh that state.", "The empty d shell of Sr is projected on for the shares, and not for the counts.", "The d shell of Sr is wide enough to take in part of the neighbours' states, so its weight in the filled states can be too high.", "These states are calculated without spin–orbit coupling, which would split Sb 5p.", "The remaining notes are on the crystal's structure and ground state.", "The gap in r²SCAN is typically 20 to 30% too narrow, by our tests."], "caution": "Some of these results are doubtful; see the notes after them.", "structure": {"cell": {"a": 6.85, "b": 9.165, "c": 7.327, "beta": 114.54}, "sites": [["Sr", "4e", 0, 0.3355, 0.25], ["Al", "4e", 0, 0.689, 0.25], ["Sb", "4a", 0, 0, 0], ["O", "4e", 0, 0.0714, 0.25], ["O", "8f", 0.0965, 0.2003, 0.6068], ["O", "8f", 0.1968, 0.4342, 0.9094]], "relaxed_in": "r²SCAN", "starting_structure": "a calculated one from the Alexandria database"}, "values": {"filled_shells": {"Al 3p": {"electrons_per_atom": 0.7, "centre_eV": -3.01, "lower_mark_eV": -5.0, "upper_mark_eV": -1.4}, "Sb 5s": {"electrons_per_atom": 0.7, "centre_eV": -8.06, "lower_mark_eV": -8.8, "upper_mark_eV": -5.8}, "Sb 5p": {"electrons_per_atom": 1.1, "centre_eV": -4.59, "lower_mark_eV": -6.1, "upper_mark_eV": -2.9}, "O 2p": {"electrons_per_atom": 5.2, "centre_eV": -2.01, "lower_mark_eV": -5.1, "upper_mark_eV": -0.5}}, "shares_within_0.3_eV_of_the_valence_band_top_percent": {"O 2p": 97, "Sr 4d": 1, "the rest": 1}, "shares_within_0.3_eV_of_the_conduction_band_bottom_percent": {"Sb 5s": 29, "O 2p": 21, "Al 3p": 1, "Sr 4d": 1, "the rest": 47}, "shares_of_the_highest_filled_state_percent": {"O 2p": 98, "Sr 4d": 1, "the rest": 1}, "shares_of_the_lowest_empty_state_percent": {"Sb 5s": 28, "O 2p": 18, "Al 3p": 1, "Sr 4d": 1, "the rest": 52}}, "ground_state": {"method": "r²SCAN", "program": "our DFT code", "energy_above_hull_meV_per_atom": 1, "magnetic_order": "none"}, "notes_on_the_results": {"notes": ["The rest of the states lies in shells that aren't named, such as most elements' outer s, or in no orbital, as between the atoms. At the conduction-band bottom it is so large that the named shells are a poor description. Most metals' empty p shells aren't projected on, so their neighbours' counts and shares take in part of that weight."]}, "run_times": {"this_property": ["Our DFT code, r²SCAN single point with density of states, 2 runs (16 atoms, 100 k-points, 1,089-point k-mesh for the density of states): 25 to 26 s each on 16 vCPUs (AMD EPYC).", "Of these, the runs added for the analysis of the shells (methods run: r²SCAN) used 6.7 vCPU-minutes.", "Of these, the runs added for the analysis of the band edges (methods run: r²SCAN) used 6.9 vCPU-minutes.", "A calculation may also rest on runs that weren't added for it."]}}